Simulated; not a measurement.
{"material": "amorphous SiO₂/largely crystalline HfO₂ with an oxide layer of 75% Ge and 25% Th", "family": "dipole layers between amorphous silica and largely crystalline hafnia", "design": {"dopant": "Ge", "codopant": "Th", "share": 25}, "added_cations_1e14_per_cm2": {"Ge": 5.44, "Th": 1.81}, "method": "Learned potentials made this structure. NEP89 quenched the two films, and PET-MAD relaxed them, and then, with every mass set to 25 u, melted the middle of the stack at 5000 K, held it at 3200 K for 4.5 ps, cooled it to 1400 K in 9 ps and then to 100 K, and relaxed it. r²SCAN at 500 eV (PAW, Γ point, dipole correction) then relaxed it for up to 12 steps, towards 0.12 eV/Å. Atoms tagged 0 stayed where the potentials put them, and those tagged 2 moved as one body. The undoped stacks' and crystalline oxides' values were calculated beforehand in the DFT code, with the same PAW files. A threshold shift is the vacuum step of a blank, which is the same stack with a layer of HfO₂, less this stack's.", "check_against_measurements": "This method missed its check: for six elements, differences between mean shifts were 0.32 V off, where 0.25 was allowed and predicting no change gives 0.44. That supports a large change's direction, and not its size. The other quantities are unchecked. No measured shift was compared for Ge. No measured shift was compared for Th.", "limits": "There is no silicon channel, gate metal or fixed charge, and the layer was put at the interface by hand. The potentials have no explicit long-range electrostatics. PET-MAD's energies favour large dipoles more than r²SCAN's do, so it probably exaggerates differences between layers. The slab's free faces can set its gap. The melt's height is fixed by an assumed volume for each oxide, which the added thickness mostly repeats.", "note": "This is one small glass. Its step scatters from glass to glass by 0.6 to 1.2 V, depending on the layer, so only the mean of many is a prediction. A state's shares are as the DFT code divides it among the atoms, and another division would give other shares.", "zero_of_the_shifts": "The blank only adds HfO₂ to HfO₂, which should shift nothing, yet its vacuum step lies 0.26 ± 0.05 V from that of the stack with no layer, for an unknown cause. So the zero of these shifts is unsure by about that much, and those from the blank were mostly more negative than the measured ones. This layer's mean shift is negative from the blank and positive from the stack with no layer, so the calculation doesn't show which way it moves a threshold.", "threshold_shift_of_all_cells_V": {"mean": -0.106, "standard_error": 0.07, "cells": 124, "mean_from_the_stack_with_no_layer": 0.166}, "r2SCAN": {"vacuum_step_hafnia_less_silica_eV": -0.425, "slab_gap_eV": 3.681, "highest_filled_state_shares": {"O": 0.95, "Si": 0.0, "Hf": 0.05, "Ge": 0.0, "Th": 0.0}, "lowest_empty_state_shares": {"O": 0.54, "Si": 0.03, "Hf": 0.12, "Ge": 0.11, "Th": 0.19}, "threshold_shift_V": -0.957, "largest_force_left_eV_per_angstrom": 0.092, "dopants": {"Ge": {"effective_coordination_number": 3.98, "oxygen_bond_angstrom": 1.743, "share_of_its_oxygens_on_Si": 0.29, "share_of_its_oxygens_on_Hf": 0.52}, "Th": {"effective_coordination_number": 5.18, "oxygen_bond_angstrom": 2.314, "share_of_its_oxygens_on_Si": 0.27, "share_of_its_oxygens_on_Hf": 0.73}}, "Si_O_Si_bridges": 43, "oxygens_on_one_Si": 10, "O_O_bonds": 0}, "structure_from_the_learned_potentials": {"cell_angstrom": [10.5, 10.5, 29.0], "elements": "O O O O O O O O Si O Si O O O Si O Si O O Si O Si O O Si Si Si O O O Si O O O Si O Si O O O Si O O O O O O O O Si Si Si Si O Si O O O O Si O O Si O Si O Si O O O Si Si Hf O O Hf Hf O O O O Hf O O O O O Hf O Hf O O O O Hf O O Hf O Hf O Hf O O O O O O Hf O O O O Hf Hf Hf O Hf O O Hf O O O Hf O Hf O O O Hf Hf O O Hf O Hf O O O Hf O Hf O Ge Th Ge O O O O O Ge O O Ge Ge O O O Th Ge O O O O O O", "tags": "001010101101101100101000000111100101010101101000101000101111001110101011212122221212212111121121211212122211222212112122112122122122112111121211111111111111111111111111", "positions_angstrom": [[5.346, 7.885, 5.408], [6.791, 5.822, 5.809], [9.215, 7.593, 10.076], [0.037, 2.566, 6.624], [7.337, 5.317, 12.686], [3.437, 4.273, 8.043], [7.347, 4.866, 9.965], [1.665, 0.792, 5.656], [7.743, 10.018, 13.071], [8.274, 10.02, 10.006], [1.586, 2.216, 6.418], [5.163, 5.653, 11.16], [0.442, 9.564, 9.589], [2.336, 8.826, 7.155], [8.348, 0.916, 9.247], [4.047, 2.45, 9.848], [7.77, 0.373, 6.257], [4.191, 5.452, 5.785], [7.706, 4.786, 15.675], [1.474, 7.513, 7.631], [2.692, 4.205, 16.264], [8.383, 5.905, 6.078], [7.542, 0.557, 7.852], [5.347, 9.317, 7.605], [9.937, 8.491, 5.868], [5.214, 8.133, 8.719], [2.143, 9.734, 5.793], [1.624, 3.356, 9.796], [7.924, 8.749, 12.081], [0.769, 8.078, 11.648], [0.567, 0.447, 10.396], [5.153, 6.782, 7.804], [8.458, 3.424, 7.944], [3.265, 1.947, 12.472], [2.932, 2.97, 8.858], [6.046, 3.208, 11.759], [5.375, 6.476, 6.207], [6.593, 8.069, 9.669], [8.534, 5.994, 7.703], [7.325, 1.906, 10.007], [9.028, 3.075, 6.446], [10.179, 4.142, 14.883], [9.9, 4.736, 9.679], [8.937, 9.77, 5.958], [1.46, 5.472, 11.208], [9.098, 7.178, 5.332], [3.725, 9.862, 5.352], [1.899, 6.135, 6.851], [9.934, 1.362, 9.558], [8.52, 4.809, 8.814], [7.943, 8.537, 10.442], [2.922, 4.879, 6.612], [5.168, 9.394, 5.976], [10.449, 7.977, 7.323], [0.094, 0.33, 13.577], [0.84, 8.941, 5.089], [4.068, 8.029, 9.887], [2.192, 0.727, 10.43], [0.119, 0.3, 11.954], [3.571, 1.393, 11.011], [6.382, 10.398, 5.543], [2.355, 1.893, 7.805], [0.293, 8.054, 10.112], [5.066, 0.695, 11.138], [0.458, 3.427, 13.618], [8.192, 1.866, 5.749], [6.385, 1.671, 11.288], [2.261, 3.598, 5.82], [1.349, 7.2, 9.206], [8.988, 4.465, 5.594], [0.585, 4.243, 10.665], [6.512, 4.759, 11.369], [3.906, 2.382, 23.486], [1.383, 7.547, 20.262], [2.617, 4.135, 23.856], [4.056, 5.853, 19.739], [1.241, 4.134, 22.386], [0.119, 9.384, 22.089], [7.898, 5.877, 21.895], [7.893, 9.379, 21.894], [9.246, 6.912, 19.274], [3.903, 9.382, 23.486], [6.77, 9.593, 14.33], [5.372, 5.883, 22.088], [5.057, 7.632, 23.907], [5.309, 1.253, 15.534], [2.645, 9.382, 21.903], [0.751, 9.088, 16.336], [0.22, 2.613, 17.117], [1.233, 5.577, 15.569], [6.732, 4.052, 20.364], [7.863, 7.63, 23.847], [6.604, 0.794, 20.158], [2.358, 9.853, 17.547], [1.24, 7.635, 22.387], [7.829, 2.162, 17.47], [2.612, 0.632, 23.857], [4.045, 10.431, 16.346], [1.036, 4.224, 20.278], [3.909, 5.882, 23.484], [0.078, 5.305, 17.242], [6.492, 4.133, 22.381], [2.255, 2.114, 18.409], [10.304, 7.634, 23.911], [5.059, 4.132, 23.908], [2.615, 7.635, 23.859], [5.262, 4.527, 14.331], [2.681, 1.517, 15.828], [9.152, 9.382, 23.478], [2.649, 5.886, 21.902], [0.121, 2.384, 22.09], [5.368, 9.384, 22.091], [2.55, 5.865, 18.553], [9.153, 2.383, 23.479], [7.732, 2.428, 19.648], [0.352, 0.981, 18.564], [5.055, 0.633, 23.91], [3.366, 2.062, 20.054], [7.862, 0.635, 23.843], [10.302, 0.633, 23.907], [0.719, 5.797, 19.253], [5.729, 5.882, 18.714], [7.864, 4.135, 23.856], [6.658, 7.707, 20.3], [6.485, 0.634, 22.378], [7.895, 2.391, 21.895], [2.43, 9.215, 19.679], [0.124, 5.885, 22.094], [10.306, 4.131, 23.909], [1.579, 0.596, 20.243], [1.238, 0.634, 22.386], [9.153, 5.881, 23.481], [4.15, 8.996, 15.02], [7.81, 9.452, 18.527], [6.487, 7.634, 22.377], [9.868, 0.261, 16.855], [7.428, 5.839, 19.699], [4.116, 8.109, 19.627], [4.105, 0.208, 19.747], [2.647, 2.38, 21.904], [5.817, 9.436, 19.539], [5.369, 2.384, 22.09], [9.07, 3.92, 16.81], [0.253, 9.343, 18.763], [1.942, 2.764, 16.83], [7.656, 0.161, 16.495], [9.241, 8.447, 18.451], [8.555, 4.363, 18.703], [9.412, 8.224, 16.706], [1.94, 4.071, 13.845], [1.654, 7.373, 16.227], [9.026, 10.444, 13.991], [1.468, 6.698, 12.432], [7.237, 0.904, 12.435], [6.29, 7.017, 14.862], [6.751, 5.394, 14.377], [5.48, 8.354, 14.127], [5.577, 9.891, 17.527], [4.096, 3.841, 19.889], [0.961, 9.822, 14.484], [3.96, 2.877, 14.327], [4.419, 7.209, 11.425], [9.512, 1.66, 19.691], [10.487, 3.542, 12.043], [0.383, 1.853, 14.011], [3.176, 6.999, 12.625], [0.634, 6.485, 13.89], [5.369, 8.318, 12.391]]}, "structure_after_r2SCAN": {"cell_angstrom": [10.5, 10.5, 29.0], "elements": "O O O O O O O O Si O Si O O O Si O Si O O Si O Si O O Si Si Si O O O Si O O O Si O Si O O O Si O O O O O O O O Si Si Si Si O Si O O O O Si O O Si O Si O Si O O O Si Si Hf O O Hf Hf O O O O Hf O O O O O Hf O Hf O O O O Hf O O Hf O Hf O Hf O O O O O O Hf O O O O Hf Hf Hf O Hf O O Hf O O O Hf O Hf O O O Hf Hf O O Hf O Hf O O O Hf O Hf O Ge Th Ge O O O O O Ge O O Ge Ge O O O Th Ge O O O O O O", "tags": "001010101101101100101000000111100101010101101000101000101111001110101011212122221212212111121121211212122211222212112122112122122122112111121211111111111111111111111111", "positions_angstrom": [[5.346, 7.885, 5.408], [6.791, 5.822, 5.809], [9.224, 7.574, 10.01], [0.037, 2.566, 6.624], [7.278, 5.332, 12.605], [3.437, 4.273, 8.043], [7.332, 4.854, 9.931], [1.665, 0.792, 5.656], [7.751, 9.979, 12.968], [8.31, 10.011, 9.976], [1.586, 2.216, 6.418], [5.094, 5.581, 11.048], [0.468, 9.529, 9.499], [2.336, 8.826, 7.155], [8.393, 0.906, 9.216], [4.056, 2.465, 9.841], [7.77, 0.373, 6.257], [4.191, 5.452, 5.785], [7.65, 4.694, 15.535], [1.474, 7.513, 7.631], [2.681, 4.079, 16.119], [8.383, 5.905, 6.078], [7.542, 0.557, 7.852], [5.347, 9.317, 7.605], [9.937, 8.491, 5.868], [5.214, 8.133, 8.719], [2.143, 9.734, 5.793], [1.616, 3.334, 9.778], [7.919, 8.7, 12.006], [0.748, 8.077, 11.612], [0.623, 0.42, 10.282], [5.153, 6.782, 7.804], [8.458, 3.424, 7.944], [3.309, 1.78, 12.417], [2.932, 2.97, 8.858], [6.039, 3.174, 11.709], [5.375, 6.476, 6.207], [6.606, 8.063, 9.618], [8.534, 5.994, 7.703], [7.403, 1.921, 9.984], [9.028, 3.075, 6.446], [10.151, 4.055, 14.752], [9.907, 4.746, 9.643], [8.937, 9.77, 5.958], [1.443, 5.458, 11.174], [9.098, 7.178, 5.332], [3.725, 9.862, 5.352], [1.899, 6.135, 6.851], [9.986, 1.332, 9.445], [8.52, 4.809, 8.814], [7.958, 8.52, 10.377], [2.922, 4.879, 6.612], [5.168, 9.394, 5.976], [10.449, 7.977, 7.323], [0.121, 0.264, 13.444], [0.84, 8.941, 5.089], [4.054, 8.024, 9.857], [2.252, 0.663, 10.306], [0.156, 0.284, 11.825], [3.618, 1.317, 10.932], [6.382, 10.398, 5.543], [2.355, 1.893, 7.805], [0.295, 8.04, 10.074], [5.131, 0.644, 10.981], [0.447, 3.35, 13.508], [8.192, 1.866, 5.749], [6.413, 1.653, 11.216], [2.261, 3.598, 5.82], [1.362, 7.177, 9.195], [8.988, 4.465, 5.594], [0.576, 4.231, 10.629], [6.468, 4.738, 11.312], [3.821, 2.197, 23.216], [1.312, 7.382, 20.01], [2.532, 3.95, 23.586], [3.995, 5.689, 19.467], [1.156, 3.949, 22.116], [0.034, 9.199, 21.819], [7.814, 5.692, 21.625], [7.808, 9.194, 21.625], [9.168, 6.744, 19.03], [3.818, 9.197, 23.216], [6.744, 9.572, 14.196], [5.287, 5.698, 21.818], [4.972, 7.447, 23.637], [5.246, 1.23, 15.395], [2.56, 9.197, 21.633], [0.721, 8.936, 16.119], [0.171, 2.495, 16.941], [1.238, 5.485, 15.479], [6.647, 3.877, 20.092], [7.778, 7.446, 23.577], [6.542, 0.635, 19.876], [2.289, 9.766, 17.31], [1.155, 7.45, 22.118], [7.774, 2.08, 17.239], [2.527, 0.447, 23.587], [3.982, 10.375, 16.17], [0.983, 3.997, 20.021], [3.824, 5.697, 23.214], [0.027, 5.195, 17.07], [6.407, 3.948, 22.111], [2.256, 1.93, 18.153], [10.218, 7.45, 23.641], [4.974, 3.948, 23.638], [2.53, 7.45, 23.589], [5.144, 4.636, 14.186], [2.627, 1.432, 15.581], [9.066, 9.197, 23.208], [2.564, 5.701, 21.632], [0.036, 2.199, 21.82], [5.282, 9.199, 21.821], [2.455, 5.681, 18.33], [9.068, 2.198, 23.209], [7.686, 2.265, 19.425], [0.314, 0.823, 18.324], [4.97, 0.448, 23.64], [3.325, 1.897, 19.818], [7.777, 0.45, 23.574], [10.217, 0.448, 23.638], [0.638, 5.612, 19.075], [5.664, 5.687, 18.429], [7.78, 3.95, 23.586], [6.557, 7.51, 20.038], [6.4, 0.449, 22.108], [7.81, 2.206, 21.625], [2.365, 9.042, 19.429], [0.039, 5.7, 21.825], [10.221, 3.946, 23.64], [1.521, 0.426, 19.987], [1.153, 0.449, 22.116], [9.068, 5.696, 23.211], [4.109, 8.972, 14.822], [7.761, 9.25, 18.276], [6.402, 7.449, 22.108], [9.828, 0.124, 16.619], [7.349, 5.664, 19.437], [4.045, 7.942, 19.33], [4.054, 0.033, 19.517], [2.562, 2.195, 21.634], [5.748, 9.259, 19.288], [5.284, 2.199, 21.82], [9.028, 3.806, 16.636], [0.21, 9.16, 18.485], [1.883, 2.639, 16.62], [7.609, 0.062, 16.336], [9.196, 8.258, 18.18], [8.583, 4.198, 18.555], [9.411, 8.032, 16.441], [1.93, 3.993, 13.7], [1.713, 7.268, 16.097], [9.055, 10.371, 13.85], [1.43, 6.686, 12.393], [7.248, 0.886, 12.373], [6.328, 7.033, 14.818], [6.688, 5.394, 14.294], [5.476, 8.306, 14.019], [5.519, 9.787, 17.301], [4.035, 3.677, 19.645], [0.997, 9.722, 14.29], [3.977, 2.848, 14.22], [4.375, 7.137, 11.364], [9.424, 1.394, 19.438], [10.448, 3.486, 11.951], [0.381, 1.78, 13.9], [3.143, 6.977, 12.576], [0.579, 6.427, 13.827], [5.399, 8.203, 12.29]]}, "run_times": ["melt and quench of 2 cells with the learned potential PET-MAD, 64 runs (168 atoms): 2,076 to 5,942 s each on 4 vCPUs (AMD EPYC, Intel Xeon).", "r²SCAN relaxation, 127 runs (168 atoms): 163 to 1,431 s each on 16 vCPUs (AMD EPYC, Intel Xeon).", "HSE06 single point, 4 runs (168 atoms): 518 to 877 s each on 16 vCPUs (AMD EPYC, Intel Xeon)."]}